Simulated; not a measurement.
{"formula": "Rb2TeSe2", "space_group": "Cmc2_1", "property": "relaxed structure and formation energy", "method": {"name": "r²SCAN+rVV10", "program": "dft", "known_error": "On compounds with a large volume per atom in our tests, it missed measured formation enthalpies by 0.06 eV per atom and volumes by 1.7% on average. Its competing phases and elements may have used one too. Put on one zero, their energies agreed within 0.13 meV per atom in nine of ten, but about one magnetic run in fifty ended in another state."}, "notes": ["A learned potential took the relaxation's first steps, and DFT finished it. No distortion of lower symmetry was looked for, except any that an order of spins or orbitals brings, so the crystal may be unstable against one.", "The values with spin–orbit coupling rest on a further run, with no atom moved. All the others leave it out.", "The hull is built from a list of measured and predicted phases of these elements, in the same method. Most of those were relaxed by a learned potential and then loosely by DFT, which in a few left the potential's cell as it was.", "A label such as Rb1 counts that element's sites, in the structure's order.", "The formation energy is relative to bcc Rb, trigonal Te and trigonal Se.", "Without spin–orbit coupling, a narrow gap in r²SCAN+rVV10 of a compound of Sb, Te, Hg or Tl can be too wide as well as too narrow."], "values": {"formation_energy_eV_per_atom": -0.992, "energy_above_hull_meV_per_atom": 0, "cohesive_energy_eV_per_atom": 2.91, "band_gap_eV": 1.03, "gap_is_direct": false, "least_direct_gap_eV": 1.1, "density_g_per_cm3": 4.4, "volume_Å3_per_atom": 34.48, "magnetic_order": "none", "formation_energy_with_spin_orbit_eV_per_atom": -0.99, "band_gap_with_spin_orbit_eV": 0.98, "least_direct_gap_with_spin_orbit_eV": 1.05, "dimensions_of_bonding": 3, "is_polar": true, "nearest_neighbours_Å": {"Te–Se": 2.58, "Rb–Se": 3.48}, "neighbours": {"Rb1": "6 Se (2 at 3.49, 2 at 3.53 and 2 at 3.70 Å), 2 Te at 3.61 and 4.05 Å and 1 Rb at 3.87 Å [2 more Te at 4.41 Å]", "Rb2": "6 Se (2 at 3.48, 2 at 3.54 and 2 at 3.63 Å) and 2 Te at 3.54 and 3.76 Å [2 more Te at 4.44 Å]", "Te": "2 Se at 2.58 Å (98° apart) and 4 Rb at 3.54 to 4.05 Å", "Se": "1 Te at 2.58 Å and 6 Rb at 3.48 to 3.70 Å"}, "lowest_mixture_of_other_formulas": [{"formula": "Rb2Se3", "space_group": "Cmc2_1", "share_of_atoms": 0.667, "formation_energy_eV_per_atom": -0.967, "structure_is_from": "the Materials Project"}, {"formula": "Rb2Te3", "space_group": "Pnma", "share_of_atoms": 0.333, "formation_energy_eV_per_atom": -0.872, "structure_is_from": "the Materials Project"}], "energy_above_that_mixture_meV_per_atom": -57}, "structure": {"cell": {"a": 7.917, "b": 10.927, "c": 7.972}, "sites": [["Rb", "4a", 0, 0.0767, 0], ["Rb", "4a", 0, 0.3996, 0.2], ["Te", "4a", 0, 0.279, 0.6419], ["Se", "8b", 0.2544, 0.1609, 0.3386]], "relaxed_in": "r²SCAN+rVV10", "before_relaxation": {"source": "a calculated one from the Materials Cloud three-dimensional crystals database, as copied in the data set Massive Atomic Diversity", "space_group": "Cmc2_1", "cell": {"a": 7.759, "b": 11.01, "c": 7.771}, "sites": [["Rb", "4a", 0, 0.079, 0], ["Rb", "4a", 0, 0.4068, 0.1961], ["Te", "4a", 0, 0.2723, 0.6299], ["Se", "8b", 0.2474, 0.1673, 0.3427]]}}, "notes_on_the_results": {"notes": ["Another structure of this formula, one built by analogy with a form of Rb₂PtSe₂, in space group Imm2, lies 21 meV per atom above the crystal.", "The relaxed crystal is itself among the listed phases, one from our own calculations.", "No moments survive from a start with parallel spins.", "The band gap is indirect, from a point near k = (0, 1, 0.25) to a point near k = (0, 0.53, 0). The least direct gap lies at the zone-boundary point k = (0, 1, 0). Here k is in the reciprocal axes of the conventional cell."]}, "run_times": {"relaxation_and_ground_state": ["r²SCAN+rVV10 single point, 2 runs (10 atoms): 11 s (16 k-points) and 38 s (36 k-points, spin-polarised) on 4 vCPUs (Intel Xeon).", "r²SCAN+rVV10 single point (10 atoms, 128 k-points): 10 s on 16 vCPUs (Intel Xeon).", "r²SCAN+rVV10 relaxation (10 atoms, 60 k-points, 7 steps): 77 s on 4 vCPUs (Intel Xeon).", "r²SCAN+rVV10 single point with band energies, 2 runs (10 atoms, 32 k-points): 13 s (bands at 53 k-points) and 17 s (bands at 40 k-points) on 16 vCPUs (Intel Xeon).", "r²SCAN+rVV10+SOC single point with band energies (10 atoms, 16 k-points, bands at 11 k-points): 25 s on 16 vCPUs (Intel Xeon).", "Together these used 26 vCPU-minutes."]}}